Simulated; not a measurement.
{"formula": "CoNi2PdN", "space_group": "P4/mmm", "property": "magnetic moments under pressure", "method": {"name": "r²SCAN, from cells of slightly less and more volume with the shape and atoms relaxed, at 0 K", "program": "dft", "known_error": "In our tests of r²SCAN on three strongly magnetic metals, the net moment's fall with pressure was within 12% of the measured one in two of them, but three times too small in YFe₂, and in 29 crystals whose d ln m/d ln V was 1 or more, another meta-GGA found no magnetic order in half, and typically differed by a factor of two in the rest."}, "notes": ["The remaining notes are on the crystal's structure and ground state.", "r²SCAN can give a metal moments that are too large, or that the real one lacks, and can choose the wrong order."], "values": {"log_moment_slope_with_log_volume": 0.92, "hydrostatic_bulk_modulus_GPa": 215}, "structure": {"cell": {"a": 3.796, "c": 3.741}, "sites": [["Co", "1a", 0, 0, 0], ["Ni", "2e", 0, 0.5, 0.5], ["Pd", "1c", 0.5, 0.5, 0], ["N", "1b", 0, 0, 0.5]], "relaxed_in": "r²SCAN", "starting_structure": "a calculated one from the Alexandria database"}, "ground_state": {"method": "r²SCAN", "program": "dft", "energy_above_hull_meV_per_atom": 1, "magnetic_order": "ferromagnetic"}, "notes_on_the_results": {"notes": ["With 2% less and more volume (steps of 0.02 in ln V), and the shape and atoms relaxed, in the same magnetic order, the pressure changes by +4.51 and −4.10 GPa, which is a bulk modulus of 215 GPa. Each 1% of volume changes a by 0.34% and c by 0.31%.", "The integral of the spin density's size, which is 0.73 μB per atom, changes by −1.89% when squeezed and by +1.80% when stretched, so d ln m/d ln V is 0.92. The net moment changes by −0.055 and +0.051 μB per formula unit."]}, "run_times": {"this_property": ["r²SCAN relaxation in a fixed cell, 5 runs (5 atoms, 1,568 k-points, spin-polarised, 1 step): 9 to 10 s each on 16 vCPUs (AMD EPYC), summing to 46 s."]}}